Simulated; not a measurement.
{"formula": "GdPSe2S2", "space_group": "P-1", "property": "band gap", "method": {"name": "HSE06, without phonons or spin–orbit coupling", "program": "dft", "known_error": "In our tests on 150 semiconductors to which it gave 1 to 4 eV, HSE06 missed the measured gap by 0.3 eV on average, and was up to about 1 eV too narrow in ionic ones."}, "notes": ["HSE06's band edges were sought on its k-mesh, at points where the ground state's bands lie at or near their edges, and where its own levels pointed to a narrower gap. So a place that symmetry doesn't fix is usually taken from those bands, and is only rough.", "HSE06 with spin–orbit coupling isn't set up here for magnets.", "Coordinates of k are in the reciprocal axes of the conventional cell.", "The remaining notes are on the crystal's structure and ground state.", "r²SCAN+rVV10 can choose the wrong magnetic order, or give one to a crystal that really has none."], "caution": "The crystal's structure or ground state is in some doubt; see the notes after the results.", "structure": {"cell": {"a": 6.501, "b": 6.52, "c": 7.09, "alpha": 86.7, "beta": 89.6, "gamma": 89.03}, "sites": [["Gd", "2i", 0.2427, 0.2049, 0.0618], ["P", "2i", 0.2496, 0.7056, 0.2094], ["Se", "2i", 0.2462, 0.6353, 0.9048], ["Se", "2i", 0.2524, 0.4323, 0.395], ["S", "2i", -0.001, 0.1014, 0.7488], ["S", "2i", 0.4946, 0.8955, 0.2467]], "relaxed_in": "r²SCAN+rVV10", "starting_structure": "a calculated one from the Open Quantum Materials Database"}, "values": {"band_gap_eV": 2.17, "gap_type": "indirect", "valence_top_at": "near k = (0, 0.23, 0.34)", "conduction_bottom_at": "near k = (0.01, 0.08, 0.31)", "least_direct_gap_eV": 2.2, "least_direct_gap_at": "near k = (0, 0.13, 0.33)", "band_gap_with_spin_orbit_eV": null}, "ground_state": {"method": "r²SCAN+rVV10", "program": "dft", "energy_above_hull_meV_per_atom": 9, "band_gap_eV": 1.6, "magnetic_order": "antiferromagnetic", "kind_of_order_is_decided_in_this_method": false}, "notes_on_the_results": {"notes": ["At their nearest, the two edges' k-points lie 0.14 Å⁻¹ apart.", "The remaining notes are on the crystal's structure and ground state.", "The magnetic order is undecided, since the lowest states are too close to rank with confidence.", "The gap depends on the order: in r²SCAN+rVV10 and on the same k-points, another state, with a net moment of 7.0 μB per formula unit, has a gap that is 0.12 eV narrower."]}, "run_times": {"this_property": ["HSE06 single point with band energies (12 atoms, 36 k-points, bands at 10 k-points, spin-polarised): 1.9 min on 16 vCPUs (Intel Xeon)."]}}